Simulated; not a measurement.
{"formula": "LaPd5Ag2", "space_group": "I4/mmm", "property": "relaxed structure and formation energy", "method": {"name": "r²SCAN", "program": "dft", "known_error": "On alloys and other crystals with few anions or none in our tests, it missed measured formation enthalpies by 0.05 eV per atom and volumes by 1.5% on average. Its competing phases and elements may have used any of our builds. Put on one zero, their energies agreed within 0.13 meV per atom in nine of ten, but about one magnetic run in fifty ended in another state."}, "notes": ["A learned potential took the relaxation's first steps, and DFT finished it. No distortion of lower symmetry was looked for, except any that an order of spins or orbitals brings, so the crystal may be unstable against one.", "The hull is built from a list of measured and predicted phases of these elements, in the same method. Most of those were relaxed by a learned potential and then loosely by DFT, which in a few left the potential's cell as it was.", "In our tests the cohesive energies of 22 transition metals missed by 0.4 eV per atom on average, and a compound carries its elements' errors in proportion.", "The states at the Fermi level are averaged over about 0.1 eV.", "A label such as Pd1 counts that element's sites, in the structure's order.", "The formation energy is relative to double hcp La, fcc Pd (ferromagnetic in r²SCAN, unlike the real metal; the moments lower that metal by about 10 meV per Pd atom) and fcc Ag.", "Our list of phases has no other structure of this formula, so none was compared."], "values": {"formation_energy_eV_per_atom": -0.439, "energy_above_hull_meV_per_atom": 19, "cohesive_energy_eV_per_atom": 4.21, "band_gap_eV": 0.0, "states_at_fermi_level_per_eV_per_atom": 0.23, "unenhanced_sommerfeld_coefficient_mJ_per_K2_per_mol_of_atoms": 0.55, "density_g_per_cm3": 10.63, "volume_Å3_per_atom": 17.32, "magnetic_order": "none", "dimensions_of_bonding": 3, "is_polar": false, "nearest_neighbours_Å": {"Pd–Ag": 2.8, "La–Pd": 2.93, "Pd–Pd": 2.93}, "neighbours": {"La": "12 Pd (8 at 2.93 and 4 at 2.98 Å) [cuboctahedron]", "Pd1": "8 Pd at 2.93 Å and 4 La at 2.98 Å [cuboctahedron]", "Pd2": "4 Ag (2 at 2.80 and 2 at 2.82 Å), 2 La at 2.93 Å and 6 Pd (2 at 2.93 and 4 at 2.98 Å) [cuboctahedron]", "Ag": "8 Pd (4 at 2.80 and 4 at 2.82 Å) and 4 Ag at 2.98 Å [cuboctahedron]"}, "shortest_distances_of_other_pairs_Å": {"La–Ag": 3.91}, "lowest_mixture_of_other_formulas": [{"formula": "LaPd5", "space_group": "P6/mmm", "share_of_atoms": 0.5, "formation_energy_eV_per_atom": -0.594, "structure_is_from": "the Materials Project"}, {"formula": "PdAg3", "space_group": "P4/mmm", "share_of_atoms": 0.333, "formation_energy_eV_per_atom": -0.075, "structure_is_by_analogy": true}, {"formula": "LaPd3", "space_group": "Pm-3m", "share_of_atoms": 0.167, "formation_energy_eV_per_atom": -0.82, "structure_is_from": "the Materials Project"}], "energy_above_that_mixture_meV_per_atom": 19}, "structure": {"cell": {"a": 4.218, "c": 15.573}, "sites": [["La", "2a", 0, 0, 0], ["Pd", "2b", 0, 0, 0.5], ["Pd", "8g", 0, 0.5, 0.1308], ["Ag", "4e", 0, 0, 0.2513]], "relaxed_in": "r²SCAN", "before_relaxation": {"source": "a calculated one from the Alexandria database", "space_group": "I4/mmm", "cell": {"a": 4.261, "c": 15.674}, "sites": [["La", "2a", 0, 0, 0], ["Pd", "2b", 0, 0, 0.5], ["Pd", "8g", 0, 0.5, 0.1301], ["Ag", "4e", 0, 0, 0.251]]}}, "notes_on_the_results": {"notes": ["No lower state came from starting with parallel spins."]}, "run_times": {"relaxation_and_ground_state": ["The learned potential PET-MAD, first guess at the structure, which DFT may not use (8 atoms): 16 s on 4 vCPUs (AMD EPYC).", "r²SCAN single point, 5 runs (8 atoms): from 8 s (243 k-points, light settings) to 17 s (800 k-points) on 4 vCPUs (AMD EPYC), summing to 59 s.", "r²SCAN relaxation (8 atoms, 400 k-points, 6 steps): 9 s on 16 vCPUs (AMD EPYC).", "r²SCAN single point with band energies (8 atoms, 400 k-points, bands at 172 k-points): 11 s on 16 vCPUs (AMD EPYC).", "Together these used 10 vCPU-minutes."]}}